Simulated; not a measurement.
{"formula": "AgVP2O7", "space_group": "P2_1/c", "property": "surface energy and band edges", "of": {"face": "(1 0 0)", "termination": "O, with O at 0.72 Å and P at 0.96 Å beneath it as cut"}, "method": {"name": "r²SCAN+U (U = 1 eV on V) on a slab, with HSE06 for the band edges that are marked so", "program": "dft", "known_error": "Magnets with a gap are untested, and on ten faces of other crystals ionisation energies were on average 0.8 eV too low in r²SCAN and 0.4 eV off in HSE06, and up to 1.7 and 1.1 too low. No slab in those tests had a U."}, "notes": ["The slab was started in the crystal's magnetic order, and no other was tried at the face.", "The band edges are the crystal's own, and leave out the face's states in the gap.", "The moments are sizes, for each element's outermost atoms, however deep those lie. Each is within a sphere whose radius is about 0.4 of its atom's shortest bond, so a change in that bond at the face changes the value by that alone.", "The cut breaks 5.2 Ag–O (2.44 Å) and 5.2 V–O (1.97 Å) bonds per nm², for the two new faces together.", "The slab is bare and stoichiometric. A learned potential (PET-OMat) chose its cut and starting positions, from which r²SCAN+U relaxed it, with its middle held. A reconstruction may have been missed.", "The remaining notes are on the crystal's structure and ground state.", "In our tests on oxides, the gap in r²SCAN with a U missed measured ones by 0.5 eV on average, and was about as often too wide as too narrow.", "r²SCAN+U can choose the wrong magnetic order, or give one to a crystal that really has none."], "caution": "Some of these results are doubtful; see the notes after them.", "values": {"surface_energy_J_per_m2": 0.62, "ionisation_energy_eV": 6.38, "electron_affinity_eV": 4.74, "ionisation_energy_hse06_eV": 7.25, "electron_affinity_hse06_eV": 4.03, "gap_at_face_eV": 1.45, "empty_surface_states_below_conduction_bottom_eV": 0.18, "tensile_surface_stress_averaged_over_directions_N_per_m": 0.8, "outer_atoms_move_out_from_slab_middle_A": {"O": -0.06}, "moment_within_spheres_of_topmost_atoms_μB": {"V": 1.55}, "their_moment_within_spheres_in_the_crystal_μB": {"V": 1.55}}, "structure": {"cell": {"a": 7.354, "b": 8.051, "c": 9.603, "beta": 111.98}, "sites": [["Ag", "4e", 0.203, 0.0281, 0.1855], ["V", "4e", 0.2386, 0.0071, 0.7491], ["P", "4e", 0.1747, 0.7077, 0.953], ["P", "4e", 0.4245, 0.2455, 0.0431], ["O", "4e", 0.0346, 0.586, 0.8441], ["O", "4e", 0.1396, 0.6121, 0.4003], ["O", "4e", 0.1873, 0.693, 0.1141], ["O", "4e", 0.318, 0.2047, 0.8778], ["O", "4e", 0.3087, 0.1366, 0.5974], ["O", "4e", 0.3807, 0.6543, 0.9443], ["O", "4e", 0.4913, 0.0898, 0.1416]], "relaxed_in": "r²SCAN+U (U = 1 eV on V)", "starting_structure": "a calculated one from the Materials Project", "slab": {"atoms": 132, "thickness_A": 20.5, "surface_cell": {"a": 8.05, "b": 9.6, "gamma": 90.0}}}, "ground_state": {"method": "r²SCAN+U", "program": "dft", "energy_above_hull_meV_per_atom": 0, "magnetic_order": "ferromagnetic"}, "notes_on_the_results": {"notes": ["In HSE06 the crystal and the slab may have their open shells in different states, so its band edges are less sure.", "In the slab's middle, the orbitals that have a U started from the crystal's own filling. Near its faces they went on from a thinner slab's, which had started from that too. The free atoms were slightly shaken. Some or all of the outer V ions ended in another filling than the crystal's. The outer ions' other fillings weren't searched, and one may lie lower."]}, "run_times": {"this_property": ["The learned potential PET-OMat, first guess at the structure, which DFT may not use (44 atoms): 9 s on 4 vCPUs (Intel Xeon).", "The learned potential PET-OMat, screening and relaxations of candidate slabs, 4 runs: from 2.8 min (at most 96 atoms, 1 face) to 14 min (at most 200 atoms, 6 faces) on 16 vCPUs (AMD EPYC), summing to 32 min.", "r²SCAN+U relaxation in a fixed cell, 9 runs (spin-polarised): from 71 s (44 atoms, 36 k-points, 6 steps) to 12 min (132 atoms, 6 k-points, cell with vacuum, 10 steps) on 16 vCPUs, summing to 47 min.", "r²SCAN+U single point, 12 runs (spin-polarised): from 12 s (44 atoms, 36 k-points) to 5.6 min (132 atoms, 9 k-points, cell with vacuum) on 16 vCPUs, summing to 21 min.", "r²SCAN+U single point with band energies, 4 runs (spin-polarised): from 25 s (44 atoms, 20 k-points, bands at 1 k-point) to 7.1 min (132 atoms, 9 k-points, bands at 20 k-points, cell with vacuum) on 16 vCPUs, summing to 16 min.", "HSE06 single point with band energies (44 atoms, 20 k-points, bands at 2 k-points, spin-polarised): 3.9 min on 32 vCPUs (Intel Xeon).", "HSE06 single point, 3 runs (88 atoms, 4 k-points, spin-polarised, cell with vacuum): 2.7 to 4.6 h each on 32 vCPUs (Intel Xeon), summing to 11 h.", "Together these used 369 vCPU-hours.", "These runs were for 3 cuts of its faces together."]}}